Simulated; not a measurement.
{"formula": "CsBeAsO4", "space_group": "Pna2_1", "property": "electric field gradients and quadrupole couplings", "method": {"name": "r²SCAN", "program": "dft", "known_error": "In our tests on 74 crystals, 83 quadrupole couplings of various elements lay typically 10% from the measured ones, and within 25% four times in five, though small ones can be far off."}, "notes": ["The gradients are for atoms at rest. Vzz is the tensor's principal value of largest size. A coupling is the size of eQVzz/h, for the isotope's tabulated quadrupole moment Q (Stone, IAEA, INDC(NDS)-0833, 2021). A site's number counts its element's sites in the structure's order.", "The remaining notes are on the crystal's structure and ground state.", "The gap in r²SCAN is typically 20 to 30% too narrow, by our tests."], "caution": "Some of these results are doubtful; see the notes after them.", "values": {"sites": {"Cs": {"Vzz_1e21_V_per_m2": 10.4, "asymmetry": 0.92, "isotope": "133Cs", "quadrupole_coupling_size_MHz": 0.863, "highest_NQR_line_MHz": 0.168}, "Be": {"Vzz_1e21_V_per_m2": -0.081, "asymmetry": 0.98, "isotope": "9Be", "quadrupole_coupling_size_MHz": 0.104, "highest_NQR_line_MHz": 0.059}, "As": {"Vzz_1e21_V_per_m2": 1.2, "asymmetry": 0.24, "Vzz_axis": "towards a neighbouring O", "isotope": "75As", "quadrupole_coupling_size_MHz": 8.99, "highest_NQR_line_MHz": 4.54}, "O1": {"Vzz_1e21_V_per_m2": 13.3, "asymmetry": 0.02, "isotope": "17O", "quadrupole_coupling_size_MHz": 8.26, "highest_NQR_line_MHz": 2.48}, "O2": {"Vzz_1e21_V_per_m2": 13.1, "asymmetry": 0.14, "isotope": "17O", "quadrupole_coupling_size_MHz": 8.1, "highest_NQR_line_MHz": 2.42}, "O3": {"Vzz_1e21_V_per_m2": 13.1, "asymmetry": 0.13, "isotope": "17O", "quadrupole_coupling_size_MHz": 8.12, "highest_NQR_line_MHz": 2.43}, "O4": {"Vzz_1e21_V_per_m2": 13.4, "asymmetry": 0.1, "isotope": "17O", "quadrupole_coupling_size_MHz": 8.29, "highest_NQR_line_MHz": 2.48}}}, "structure": {"cell": {"a": 9.412, "b": 8.846, "c": 5.167}, "sites": [["Cs", "4a", 0.0061, 0.1826, 0], ["Be", "4a", 0.1706, 0.405, 0.4993], ["As", "4a", 0.1742, 0.5858, 0.9977], ["O", "4a", -0.0001, 0.6225, 0.9823], ["O", "4a", 0.2228, 0.4464, 0.7921], ["O", "4a", 0.2239, 0.538, 0.3003], ["O", "4a", 0.2416, 0.2445, 0.4081]], "relaxed_in": "r²SCAN", "starting_structure": "a measured one from the Crystallography Open Database"}, "ground_state": {"method": "r²SCAN", "program": "dft", "energy_above_hull_meV_per_atom": 0, "magnetic_order": "none"}, "notes_on_the_results": {"notes": ["By Löwdin's projections, As's p orbital along the axis of Vzz holds 0.66 electrons, and the two across it 0.66 each on average. These counts move charge from anions to cations, so they compare only between sites with like neighbours, and to about 0.03 electron. In our tests an imbalance of under 0.2 electron followed the gradient poorly.", "Where the asymmetry is near 1, Vzz's sign and axis say little."]}, "run_times": {"this_property": ["r²SCAN single point with electric field gradients (28 atoms, 90 k-points): 13 s on 16 vCPUs (AMD EPYC).", "r²SCAN single point (28 atoms, 90 k-points): 18 s on 16 vCPUs (AMD EPYC).", "Together these used 8.3 vCPU-minutes."]}}